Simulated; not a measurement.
{"formula": "Sc5InAl4", "space_group": "P4/mmm", "property": "electric field gradients and quadrupole couplings", "method": {"name": "r²SCAN", "program": "dft", "known_error": "In our tests on 74 crystals, 83 quadrupole couplings of various elements lay typically 10% from the measured ones, and within 25% four times in five, though small ones can be far off."}, "notes": ["The gradients are for atoms at rest. Vzz is the tensor's principal value of largest size. A coupling is the size of eQVzz/h, for the isotope's tabulated quadrupole moment Q (Stone, IAEA, INDC(NDS)-0833, 2021). A site's number counts its element's sites in the structure's order.", "Spin–orbit coupling is left out, which can move the gradients at and beside In. In our tests it moved some heavy elements' by next to nothing, and Bi's in Bi₂Se₃ by over half."], "caution": "Some of these results are doubtful; see the notes after them.", "values": {"sites": {"Sc1": {"Vzz_1e21_V_per_m2": -0.02}, "Sc2": {"Vzz_1e21_V_per_m2": -0.01}, "Sc3": {"Vzz_1e21_V_per_m2": 0.41, "asymmetry": 0.0, "isotope": "45Sc", "quadrupole_coupling_size_MHz": 2.17, "highest_NQR_line_MHz": 0.466}, "In": {"Vzz_1e21_V_per_m2": -1.39, "asymmetry": 0.0, "isotope": "115In", "quadrupole_coupling_size_MHz": 25.9, "highest_NQR_line_MHz": 4.32}, "Al1": {"Vzz_1e21_V_per_m2": 0.07, "asymmetry": 0.0, "Vzz_axis": "along c", "isotope": "27Al", "quadrupole_coupling_size_MHz": 0.254, "highest_NQR_line_MHz": 0.076}, "Al2": {"Vzz_1e21_V_per_m2": -0.19, "asymmetry": 0.0, "Vzz_axis": "along c", "isotope": "27Al", "quadrupole_coupling_size_MHz": 0.678, "highest_NQR_line_MHz": 0.203}}}, "structure": {"cell": {"a": 3.384, "c": 17.275}, "sites": [["Sc", "1a", 0, 0, 0], ["Sc", "2g", 0, 0, 0.1931], ["Sc", "2g", 0, 0, 0.3897], ["In", "1d", 0.5, 0.5, 0.5], ["Al", "2h", 0.5, 0.5, 0.0964], ["Al", "2h", 0.5, 0.5, 0.2908]], "relaxed_in": "r²SCAN", "starting_structure": "a calculated one from the Alexandria database"}, "ground_state": {"method": "r²SCAN", "program": "dft", "energy_above_hull_meV_per_atom": 20, "magnetic_order": "none"}, "notes_on_the_results": {"notes": ["By Löwdin's projections, Al1's p orbital along the axis of Vzz holds 0.83 electrons, and the two across it 0.83 each on average; Al2's p orbital along the axis of Vzz holds 0.84 electrons, and the two across it 0.83 each on average. These counts move charge from anions to cations, so they compare only between sites with like neighbours, and to about 0.03 electron. In our tests an imbalance of under 0.2 electron followed the gradient poorly.", "At Sc1, Sc2, Sc3 and In, a coarser mesh of k-points may change the gradient by up to a quarter, or by 0.04 × 10²¹ V/m² where it is small.", "At Sc1 the asymmetry comes out as 0.00, and 45Sc's coupling and highest NQR line as 0.132 and 0.028 MHz. Only Vzz is given as a value, and it shows only that the gradient is near zero, since in a metal so small a one may be mostly the k-mesh's noise.", "At Sc2 the asymmetry comes out as 0.00, and 45Sc's coupling and highest NQR line as 0.046 and 0.01 MHz. Only Vzz is given as a value, and it shows only that the gradient is near zero, since in a metal so small a one may be mostly the k-mesh's noise."]}, "run_times": {"this_property": ["r²SCAN single point with electric field gradients, 2 runs (10 atoms): 7 s (1,014 k-points) and 16 s (2,028 k-points) on 16 vCPUs (AMD EPYC).", "r²SCAN single point (10 atoms, 484 k-points): 15 s on 4 vCPUs (AMD EPYC).", "Together these used 7.1 vCPU-minutes."]}}